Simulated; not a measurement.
{"formula": "CuZnGa", "space_group": "Pnma", "property": "Bader charges", "method": {"name": "r²SCAN, with Bader's analysis of the density", "program": "our DFT code", "known_error": "In our tests on over 100 crystals, our DFT code's and VASP's mean charges of an element differed by 0.01 e in the median, and by about 0.3 e at most, in perchlorates, where our DFT code's match a calculation with all the electrons."}, "notes": ["A Bader charge is not an oxidation state: in a salt it's usually smaller, and in an alloy it also counts how the atoms share the space.", "Our own script averages the atoms' charges, and gives any maximum of the density on a bond between two like atoms of a non-metal or metalloid to those atoms.", "Electrons between the atoms, as in an electride, count as an atom's unless the density has a maximum there."], "values": {"mean_charges_e": {"Cu": -0.28, "Zn": 0.17, "Ga": 0.11}, "mean_basin_volumes_Å3": {"Cu": 13.3, "Zn": 14.9, "Ga": 16.6}}, "structure": {"cell": {"a": 7.888, "b": 3.774, "c": 6.025}, "sites": [["Cu", "4c", 0.1085, 0.25, 0.0019], ["Zn", "4c", 0.3826, 0.25, 0.7957], ["Ga", "4c", 0.3691, 0.25, 0.2235]], "relaxed_in": "r²SCAN", "starting_structure": "a calculated one from the Alexandria database"}, "ground_state": {"method": "r²SCAN", "program": "our DFT code", "energy_above_hull_meV_per_atom": 42, "magnetic_order": "none"}, "run_times": {"this_property": ["Our DFT code, r²SCAN single point with Bader charges (12 atoms, 500 k-points): 45 s on 4 vCPUs (AMD EPYC)."]}}